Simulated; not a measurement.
{"formula": "CH8BN", "space_group": "Pnma", "property": "band gap", "method": {"name": "HSE06, without phonons or spin–orbit coupling, but for the values that name the coupling", "program": "dft", "known_error": "In our tests on crystals of molecules or rare-gas atoms, HSE06's gap was 2 to 4.6 eV narrower than our G₀W₀'s and 3.8 narrower than one measured band gap, though 0.3 above one edge of absorption."}, "notes": ["HSE06's band edges were sought on its k-mesh, at points where the ground state's bands lie at or near their edges, and where its own levels pointed to a narrower gap. So a place that symmetry doesn't fix is usually taken from those bands, and is only rough.", "Coordinates of k are in the reciprocal axes of the conventional cell."], "values": {"band_gap_eV": 7.72, "gap_type": "indirect", "valence_top_at": "near k = (0, 0, 0.19)", "conduction_bottom_at": "Γ", "least_direct_gap_eV": 7.76, "least_direct_gap_at": "Γ", "band_gap_with_spin_orbit_eV": 7.72}, "structure": {"cell": {"a": 11.057, "b": 6.29, "c": 4.815}, "sites": [["C", "4c", 0.2107, 0.25, 0.1601], ["H", "4c", 0.2354, 0.25, 0.3792], ["H", "4c", 0.4232, 0.25, 0.6882], ["H", "8d", 0.043, 0.1203, 0.2282], ["H", "8d", 0.0749, 0.092, 0.7023], ["H", "8d", 0.2473, 0.1093, 0.0592], ["B", "4c", 0.0335, 0.25, 0.8137], ["N", "4c", 0.0778, 0.25, 0.1277]], "relaxed_in": "r²SCAN+rVV10", "starting_structure": "a measured one from the Crystallography Open Database"}, "ground_state": {"method": "r²SCAN+rVV10", "program": "dft", "energy_above_hull_meV_per_atom": 132, "band_gap_eV": 6.75, "magnetic_order": "none"}, "notes_on_the_results": {"notes": ["At their nearest, the two edges' k-points lie 0.25 Å⁻¹ apart.", "Spin–orbit coupling doesn't change the gap in r²SCAN on this structure, and so is taken not to change HSE06's.", "The remaining notes are on the crystal's structure and ground state.", "Its volume ends 7% smaller than in the measured structure from which it began. The calculation leaves out thermal and zero-point expansion."]}, "run_times": {"this_property": ["HSE06 single point with band energies (44 atoms, 18 k-points, bands at 7 k-points): 16 s on 16 vCPUs (AMD EPYC).", "r²SCAN single point (44 atoms, 24 k-points): 8 s on 4 vCPUs (AMD EPYC).", "r²SCAN single point (44 atoms, 120 k-points): 8 s on 16 vCPUs (AMD EPYC).", "r²SCAN single point with band energies, 2 runs (44 atoms, 24 k-points): 5 s (bands at 15 k-points) and 7 s (bands at 68 k-points) on 16 vCPUs (AMD EPYC).", "r²SCAN single point with band energies (44 atoms, 24 k-points, bands at 7 k-points): 10 s on 4 vCPUs (AMD EPYC).", "r²SCAN+SOC single point with band energies (44 atoms, 24 k-points, with a search for the band edges over many further k-points): 14 s on 16 vCPUs (AMD EPYC).", "Together these used 15 vCPU-minutes.", "Of these, the runs added for a study of the band edges with spin–orbit coupling (methods run: r²SCAN, r²SCAN+SOC) used 10 vCPU-minutes.", "A calculation may also rest on runs that weren't added for it."]}}